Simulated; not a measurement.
{"material": "amorphous Ge₃₀Se₅₂S₁₈", "family": "selector and phase-change alloys", "design": {"base": "Se", "second": "Ge", "second_percent": 30, "third": "S", "third_percent": 18, "fourth": null, "fourth_percent": 0}, "nominal_atomic_percent": {"Ge": 30.0, "S": 18.0, "Se": 52.0}, "method": "A learned potential (a NEP) cooled 6 melts of about 100 atoms (starting temperature 1200 K) at 0.7 K/ps, under 0.3 GPa, and another, PET-MAD, annealed them. r²SCAN+rVV10 then relaxed each glass's atoms and volume at 0 K. The melts were cooled under a load, which was chosen to bring six trial glasses near their measured densities. So fast a quench leaves more disorder than a real glass has, and the composition may really crystallise or unmix. VASP then calculated the cells in r²SCAN+rVV10 at one k-point, without spin. A cell counts as relaxed if no force is over 0.15 eV/Å. A learned potential proposes how the ions follow a strain or a field, and directions in which it slides are pinned. That can leave one cell's modulus a fifth too high. The moduli are Voigt's averages, an upper bound. Neighbours are counted within 0.4 Å of the sum of their covalent radii but not across four-membered rings, and their means are over the atoms. The mean bond length averages each kind of bond's median. The formation energy is from the elements' crystals and molecules, whose runs had their own cutoff and k-meshes, with no correction. The electrons' responses are plain r²SCAN's. The spectrum is of independent electrons on a finer mesh, with the empty bands raised by HSE06's shift. Tauc's line is fitted where α is 100,000 to 400,000 per cm. The index is at 1550 nm, from that spectrum alone. The index leaves out the defects' absorption, below the Tauc gap or under 0.25 eV in r²SCAN. A nearly gapless cell's index can be a fifth from the others'.", "check_against_measurements": {"summary": "Against measurements on chalcogenide films and glasses, this method's mean error, and its root-mean-square error in a change, were: density 3% low and 4% (32 cases, and 1 with no value); Young's modulus 14% low and 20% (32 cases); index 7% high and 11% (18 cases); dielectric constant κ 4% high and 24% (8 cases, and 2 with no value); Tauc gap 22% low and 29% (27 cases). Over amorphous materials of all sorts, they were 1% high and 2% for 50 bond lengths, and 1% high and 13% for 53 coordination numbers. Between like materials the Tauc gap did no better than predicting no change. There were too few cases to judge dielectric constant κ. No formation energy or thermal conductivity was compared.", "properties": {"density": {"bar": "met", "least_change_taken_as_resolved": "10%"}, "Young's modulus": {"bar": "missed, with an error in a change of 20%, against a bar of 13% and 44% for predicting no change", "least_change_taken_as_resolved": "22%"}, "refractive index": {"bar": "missed, with an error in a change of 11%, against a bar of 3.5% and 22% for predicting no change", "least_change_taken_as_resolved": "13%"}, "mean bond length": {"bar": "missed, with an error in a change of 2.7% among films, against a bar of 2% and 22% for predicting no change", "least_change_taken_as_resolved": "4%"}, "mean coordination number": {"bar": "missed, with an error in a change of 13% (15% among films), against a bar of 10% and 69% for predicting no change", "least_change_taken_as_resolved": "17%"}}, "failed": {"Tauc gap, between like materials": "an error in a change of 29%, against a bar of 9% and 24% for predicting no change"}}, "remarks": ["Tauc's line is fitted to the cells' mean r²SCAN spectrum of independent electrons, raised by that much, where α is 100,000 to 400,000 cm⁻¹."], "density_g_per_cm3": {"mean": 3.748, "standard_error": 0.03, "cells": 6}, "youngs_modulus_gpa": {"mean": 14.433, "standard_error": 0.582, "cells": 6}, "refractive_index": {"mean": 2.359, "standard_error": 0.023, "cells": 4}, "static_dielectric_constant": {"mean": 7.506, "standard_error": 0.137, "cells": 4}, "tauc_gap_ev": {"mean": 1.716, "standard_error": 0.145, "cells": 4}, "mean_coordination": {"mean": 2.593, "standard_error": 0.004, "cells": 6}, "mean_bond_length_angstrom": {"mean": 2.338, "standard_error": 0.002, "cells": 6}, "formation_energy_ev_per_atom": {"mean": -0.197, "standard_error": 0.003, "cells": 6}, "reuss_lower_bound_on_youngs_modulus_gpa": 12.194, "neighbours": {"Ge": {"S": {"number": 1.122, "median_distance_angstrom": 2.242}, "Se": {"number": 2.828, "median_distance_angstrom": 2.379}}, "S": {"Ge": {"number": 1.87, "median_distance_angstrom": 2.242}, "Se": {"number": 0.139, "median_distance_angstrom": 2.216}}, "Se": {"Ge": {"number": 1.631, "median_distance_angstrom": 2.379}, "S": {"number": 0.048, "median_distance_angstrom": 2.216}, "Se": {"number": 0.333, "median_distance_angstrom": 2.348}}}, "spectrum": {"note": "Near and below the gap it includes the defect states that so fast a quench leaves.", "photon_energy_ev": [0.7, 1.2, 1.7, 2.2, 2.7, 3.2, 3.7, 4.2, 4.7], "epsilon_2": [0.0, 0.02, 0.109, 0.742, 1.905, 3.539, 4.604, 4.671, 4.666]}, "notes_on_the_results": {"remarks": ["HSE06's highest filled and lowest empty levels at Γ, which may be a defect's, lie 1.12, 1.45, 2.29, 1.31 eV apart in the cells. It puts the six levels on each side of the gap 0.62 eV further apart, on average, than r²SCAN does.", "The cells' own indices are 2.391, 2.401, 2.302, 2.341, and those cells' mean density is 3.783 g/cm³."]}, "run_times": ["melt and quench on a learned NEP in LAMMPS, and an anneal on PET-MAD-S 1.6, 6 runs (100 atoms): 994 to 1,349 s each on 4 vCPUs (AMD EPYC).", "r²SCAN+rVV10 relaxation in VASP, 6 runs (100 atoms): 357 to 2,075 s each on 16 vCPUs (AMD EPYC).", "r²SCAN response to a field in VASP, 4 runs (100 atoms): 1,412 to 3,936 s each on 16 vCPUs (AMD EPYC, Intel Xeon).", "r²SCAN+rVV10 force constants in VASP, 4 runs (100 atoms): 561 to 956 s each on 16 vCPUs (AMD EPYC, Intel Xeon).", "r²SCAN+rVV10 elastic constants in VASP, 6 runs (100 atoms): 943 to 1,672 s each on 16 vCPUs (AMD EPYC).", "HSE06 levels in VASP, 4 runs (100 atoms): 237 to 318 s each on 16 vCPUs (AMD EPYC).", "r²SCAN optical spectrum in VASP, 4 runs (100 atoms): 472 to 856 s each on 16 vCPUs (AMD EPYC, Intel Xeon)."]}